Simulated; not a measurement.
{"formula": "KZnAuTe2", "space_group": "Cmme", "property": "orbital make-up of the electronic states", "method": {"name": "r²SCAN+rVV10, with Löwdin's projections of the states", "program": "our DFT code", "known_error": "In our tests on 61 crystals, our DFT code and VASP agreed within 0.05 eV on a centre and 1 point on a share nine times in ten, but another choice of orbitals often changes a share by 10 to 60% of itself, and typically moves a centre by 0.1 eV, or by 0.3 for an early metal's d and 0.7 for a metal's p."}, "notes": ["Our DFT code projects the states on free atoms' orbitals, made orthogonal by Löwdin's method, and our own script averages over energy, so counts and shares are approximate.", "A shell's centre is the mean energy of the middle 80% of its filled states, over all its element's atoms, and its marks are the means around their 10% and 90% points. Its count includes its share of the bonds, so a formally empty shell has one too.", "In our tests against measurement (in arXiv:1505.05245 and arXiv:2007.11150), r²SCAN put the d states of Zn and Cd 1.6 to 3.2 eV too high.", "Energies are from the valence-band top, and states are counted down to −12 eV, or −17 for K 3p, Zn 3d, Te 5s and Te 5p. A shell may have gaps between its marks, so its centre is a mean and needn't be a level. Weight in a distant band can pull a mark far out, and the centre too.", "The shares of the highest filled and the lowest empty state are means over any states that are degenerate with them. Those within 0.3 eV can differ, since a flatter band nearby can outweigh that state.", "These states are calculated without spin–orbit coupling, which would split Au 5d and Te 5p.", "The remaining notes are on the crystal's structure and ground state.", "The gap in r²SCAN+rVV10 is typically 20 to 30% too narrow, by our tests."], "caution": "Some of these results are doubtful; see the notes after them.", "values": {"filled_shells": {"K 3p": {"electrons_per_atom": 6.0, "centre_eV": -14.87, "lower_mark_eV": -14.9, "upper_mark_eV": -14.8}, "Zn 3d": {"electrons_per_atom": 10.0, "centre_eV": -7.23, "lower_mark_eV": -7.4, "upper_mark_eV": -7.1}, "Au 5d": {"electrons_per_atom": 9.8, "centre_eV": -3.5, "lower_mark_eV": -4.8, "upper_mark_eV": -2.1}, "Te 5s": {"electrons_per_atom": 1.9, "centre_eV": -11.28, "lower_mark_eV": -11.8, "upper_mark_eV": -7.7}, "Te 5p": {"electrons_per_atom": 4.9, "centre_eV": -2.57, "lower_mark_eV": -5.1, "upper_mark_eV": -0.9}}, "shares_within_0.3_eV_of_the_valence_band_top_percent": {"Au 5d": 41, "Te 5p": 38, "the rest": 21}, "shares_within_0.3_eV_of_the_conduction_band_bottom_percent": {"Te 5p": 18, "Te 5s": 3, "Au 5d": 2, "the rest": 78}, "shares_of_the_highest_filled_state_percent": {"Au 5d": 46, "Te 5p": 30, "the rest": 24}, "shares_of_the_lowest_empty_state_percent": {"Te 5p": 13, "Te 5s": 5, "Au 5d": 2, "the rest": 80}}, "structure": {"cell": {"a": 6.15, "b": 14.351, "c": 7.111}, "sites": [["K", "4g", 0, 0.25, 0.2574], ["Zn", "4a", 0.25, 0, 0], ["Au", "4d", 0, 0, 0.5], ["Te", "8m", 0, 0.1111, 0.7881]], "relaxed_in": "r²SCAN+rVV10", "starting_structure": "a calculated one from the Alexandria database"}, "ground_state": {"method": "r²SCAN+rVV10", "program": "our DFT code", "energy_above_hull_meV_per_atom": 66, "magnetic_order": "none"}, "notes_on_the_results": {"notes": ["The highest energy at which K 3p holds most of the states is −14.80 eV, and the next band begins 2.60 eV above that.", "The rest of the states lies in shells that aren't named, such as most elements' outer s, or in no orbital, as between the atoms. At the conduction-band bottom it is so large that the named shells are a poor description. Most metals' empty p shells aren't projected on, so their neighbours' counts and shares take in part of that weight."]}, "run_times": {"this_property": ["Our DFT code, r²SCAN+rVV10 single point with density of states (10 atoms, 100 k-points, 800-point k-mesh for the density of states): 47 s on 16 vCPUs (Intel Xeon)."]}}